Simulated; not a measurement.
{"formula": "ErPt2", "space_group": "Fd-3m", "property": "electric field gradients and quadrupole couplings", "method": {"name": "r²SCAN", "program": "our DFT code", "known_error": "These runs use's own PAW data, which differ from the ground state's."}, "notes": ["The gradients are for atoms at rest. Vzz is the tensor's principal value of largest size.", "Spin–orbit coupling is left out, which can move the gradients at and beside Pt. In our tests it moved some heavy elements' by next to nothing, and Bi's in Bi₂Se₃ by over half.", "We haven't compared a gradient at Pt with measurement, so the known error doesn't cover it.", "In our tests on five metals of lanthanides with 4f in the core, each relaxed in both codes, our DFT code's and VASP's gradients at atoms other than the lanthanide and Pt differed by up to a quarter, and small ones and their asymmetries by more.", "The remaining notes are on the crystal's structure and ground state.", "Er is calculated as trivalent, with its 4f electrons held in the core, so their moment and levels are left out. Its PAW file is pslibrary's, regenerated with an added f projector that was set by agreement with VASP.", "The ground state's values with spin–orbit coupling are our DFT code's without it, plus the changes that VASP finds in r²SCAN, since our DFT code can't add it with our PAW files that hold 4f electrons in the core."], "structure": {"origin_choice": 2, "cell": {"a": 7.6}, "sites": [["Er", "8a", 0.125, 0.125, 0.125], ["Pt", "16d", 0.5, 0.5, 0.5]], "relaxed_in": "r²SCAN", "starting_structure": "a measured one from the Crystallography Open Database"}, "values": {"sites": {"Er": {"Vzz_1e21_V_per_m2": 0.0}, "Pt": {"Vzz_1e21_V_per_m2": -25.0, "asymmetry": 0.0, "Vzz_axis": "along ⟨111⟩"}}}, "ground_state": {"method": "r²SCAN", "program": "our DFT code", "energy_above_hull_meV_per_atom": 58, "magnetic_order_without_4f_moments": "none"}, "notes_on_the_results": {"notes": ["Among the atoms of Pt, Vzz lies along 4 different directions.", "By Löwdin's projections in our DFT code, Pt's d orbitals hold 8.95 electrons, and dxy + dx²−y² − (dxz + dyz)/2 − dz² is +0.08, with z along the axis of Vzz. These counts move charge from anions to cations, so they compare only between sites with like neighbours, and to about 0.03 electron. A positive imbalance makes Vzz more positive, but uneven p orbitals, which aren't counted, often outweigh it.", "The gradient at Pt is what is left of large parts that cancel."]}, "run_times": {"this_property": ["Our DFT code, r²SCAN single point with electric field gradients (6 atoms, 15×15×15 k-mesh): 43 s on 4 vCPUs (Intel Xeon).", "Our DFT code, r²SCAN single point with electric field gradients on a coarser k-mesh as a check (6 atoms, 12×12×12 k-mesh): 22 s on 4 vCPUs (Intel Xeon).", "Our DFT code, r²SCAN single point (6 atoms, 9×9×9 k-mesh): 7 s on 4 vCPUs (AMD EPYC).", "Together these used 4.8 vCPU-minutes."]}}